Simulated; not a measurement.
{"formula": "NiMn2Se4", "space_group": "Fd-3m", "property": "band gap", "method": {"name": "HSE06, without phonons or spin–orbit coupling", "program": "dft", "known_error": "In our tests HSE06 and r²SCAN disagreed on which magnets are half-metals, as on Co₂MnSi and Co₂FeSi, and we have no test of one spin's gap against measurement."}, "notes": ["HSE06 exaggerates a metal's splitting of the spins, and can make a half-metal of one that really has no such gap, or no moments.", "The calculation keeps the crystal's symmetry, so it could miss a gap that needs orbitals or charges to order, or atoms to pair.", "The remaining notes are on the crystal's structure and ground state.", "Without a U, r²SCAN can turn an insulating sulfide or selenide with moments into a metal, as r²SCAN did GaV₄S₈ in our tests, though most such metals had no gap in HSE06 either.", "r²SCAN can give a metal moments that are too large, or that the real one lacks, and can choose the wrong order."], "caution": "Some of these results are doubtful; see the notes after them.", "values": {"band_gap_eV": 0.0, "gap_of_one_spin_eV": 1.59}, "structure": {"origin_choice": 2, "cell": {"a": 10.392}, "sites": [["Ni", "8a", 0.125, 0.125, 0.125], ["Mn", "16d", 0.5, 0.5, 0.5], ["Se", "32e", 0.2543, 0.2543, 0.2543]], "relaxed_in": "r²SCAN", "starting_structure": "a calculated one from the Alexandria database"}, "ground_state": {"method": "r²SCAN", "program": "dft", "energy_above_hull_meV_per_atom": 15, "band_gap_eV": 0.0, "magnetic_order": "ferrimagnetic"}, "notes_on_the_results": {"notes": ["It is a half-metal in HSE06: the minority spin has a gap of 1.59 eV, with the Fermi level about 0.3 eV above the gap's lower edge.", "HSE06's state is the lower of two that were found with the d or f orbitals filled differently, by 14 meV per atom.", "In r²SCAN it isn't a half-metal.", "The remaining notes are on the crystal's structure and ground state.", "Learned potentials relaxed some other structures of this formula and put them higher, and DFT didn't calculate them, so one may still be lower."]}, "run_times": {"this_property": ["HSE06 single point with band energies (14 atoms, 4×4×4 k-mesh, bands at 5 k-points, spin-polarised): 2.3 min on 16 vCPUs (Intel Xeon).", "HSE06 single point with band energies (14 atoms, 4×4×4 k-mesh, bands at 5 k-points, spin-polarised): 6.4 min on 32 vCPUs (Intel Xeon).", "PBEsol+U single point (14 atoms, 2×2×2 k-mesh, spin-polarised): 8 s on 4 vCPUs (AMD EPYC 9R45).", "PBEsol+U search for the lowest filling of the orbitals (14 atoms, 2×2×2 k-mesh, spin-polarised, light settings): 3.5 min on 4 vCPUs (AMD EPYC 9R45).", "PBEsol+U single point, 3 runs (14 atoms, 2×2×2 k-mesh, spin-polarised): 5 to 47 s each on 4 vCPUs, summing to 84 s.", "Together these used 4.4 vCPU-hours."]}}